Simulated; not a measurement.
{"formula": "CoPt3", "space_group": "Pm-3m", "property": "the elastic constants, and the bulk, shear and Young's moduli", "method": {"name": "small strains, starting from the crystal as relaxed in LDA", "program": "our DFT code", "run_in": "LDA", "as_run": ["Our DFT code strained the relaxed crystal, in LDA."], "in_general": "The cell is strained slightly along each independent direction, its atoms are relaxed, and the elastic constants are read from the stresses, in the ground state's own method and magnetic order. The moduli are Hill's means for a dense polycrystal at 0 K. They say how a perfect crystal gives at first, and nothing of when it yields or breaks. Our DFT code, VASP or ABINIT gives the forces and stresses, and our own scripts fit the constants to them. Outside our DFT code they also relax the atoms, and they correct VASP's stress for its cutoff."}, "notes": ["Our DFT code strained the relaxed crystal, in LDA."], "structure": {"cell": {"a": 3.801}, "sites": [["Co", "1a", 0, 0, 0], ["Pt", "3c", 0, 0.5, 0.5]], "relaxed_in": "LDA", "starting_structure": "a measured one from the Crystallography Open Database"}, "values": {"bulk_modulus_in_GPa": 289, "shear_modulus_in_GPa": 117, "Young's_modulus_in_GPa": 308}, "notes_on_the_results": {"notes": ["Elastic constants in GPa (atoms relaxed under strains of about 2%): C₁₁ = 404, C₁₂ = 231, C₄₄ = 143.", "A polycrystal, by Hill's mean: bulk modulus 289 GPa, shear modulus 117 GPa, Young's modulus 308 GPa, Poisson's ratio 0.32."]}, "run_times": {"this_calculation": ["Our DFT code, LDA relaxation in a fixed cell for the elastic constants, 3 runs (4 atoms, 19×19×19 k-mesh, spin-polarised, 1 step): 8 to 44 s each on 16 vCPUs (Intel Xeon), summing to 92 s."]}}